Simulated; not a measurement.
{"formula": "C7H10Al3FNO12P3", "space_group": "P-1", "property": "relaxed structure and formation energy", "method": {"name": "r²SCAN+rVV10", "program": "dft", "known_error": "On molecular and organic crystals with hydrogen in our tests, none with a Hubbard U, it put 14 formation energies 0.1 eV per atom below their measured enthalpies, and made volumes 5% too small, on average. Its competing phases and elements may have used any of our builds. Put on one zero, their energies agreed within 0.13 meV per atom in nine of ten, but about one magnetic run in fifty ended in another state."}, "notes": ["The hull is built from a list of measured and predicted phases of these elements, in the same method. Most of those were relaxed by a learned potential and then loosely by DFT, which in a few left the potential's cell as it was.", "The formation energy leaves out zero-point energy, which matters with so much hydrogen.", "An organic compound can lie far above the hull and still keep, since its bonds change only over high barriers.", "The groups are judged by their atoms' distances, and leave out bonds to metals.", "A label such as H1 counts that element's sites, in the structure's order.", "Our list of phases has no other structure of this formula, so none was compared.", "The gap in r²SCAN+rVV10 is typically 20 to 30% too narrow, by our tests."], "structure": {"cell": {"a": 9.127, "b": 9.265, "c": 9.326, "alpha": 77.93, "beta": 88.15, "gamma": 87.01}, "sites": [["N", "2i", 0.1557, 0.1174, 0.2872], ["H", "2i", 0.0147, 0.7273, 0.7645], ["H", "2i", 0.0354, 0.0973, 0.1074], ["H", "2i", 0.0495, 0.8417, 0.3757], ["H", "2i", 0.0679, 0.1418, 0.7755], ["H", "2i", 0.0656, 0.425, 0.4084], ["H", "2i", 0.095, 0.0186, 0.6566], ["H", "2i", 0.1834, 0.9656, 0.1517], ["H", "2i", 0.2819, 0.3293, 0.5671], ["H", "2i", 0.3294, 0.9665, 0.345], ["H", "2i", 0.4169, 0.0999, 0.5338], ["Al", "2i", 0.1645, 0.6328, 0.0703], ["Al", "2i", 0.3696, 0.6039, 0.6609], ["Al", "2i", 0.4375, 0.1312, 0.9062], ["C", "2i", 0.0111, 0.0802, 0.7083], ["C", "2i", 0.0818, 0.2433, 0.3018], ["C", "2i", 0.0924, 0.0235, 0.1965], ["C", "2i", 0.127, 0.3241, 0.3993], ["C", "2i", 0.248, 0.2721, 0.4848], ["C", "2i", 0.2761, 0.0675, 0.3658], ["C", "2i", 0.3238, 0.1431, 0.4667], ["P", "2i", 0.189, 0.3909, 0.8957], ["P", "2i", 0.3496, 0.8316, 0.8609], ["P", "2i", 0.3827, 0.6418, 0.321], ["O", "2i", 0.0231, 0.3726, 0.8946], ["O", "2i", 0.1951, 0.7818, 0.9244], ["O", "2i", 0.224, 0.4665, 0.0219], ["O", "2i", 0.2299, 0.4936, 0.7486], ["O", "2i", 0.2452, 0.6561, 0.2286], ["O", "2i", 0.2668, 0.2417, 0.9128], ["O", "2i", 0.3257, 0.6485, 0.4764], ["O", "2i", 0.3488, 0.9985, 0.8131], ["O", "2i", 0.3754, 0.7668, 0.7218], ["O", "2i", 0.46, 0.4904, 0.3219], ["O", "2i", 0.4623, 0.7653, 0.9767], ["O", "2i", 0.4871, 0.7647, 0.2691], ["F", "2i", 0.3957, 0.9993, 0.0807]], "relaxed_in": "r²SCAN+rVV10", "before_relaxation": {"source": "a measured one from the Crystallography Open Database", "space_group": "P-1", "cell": {"a": 9.154, "b": 9.239, "c": 9.345, "alpha": 78.23, "beta": 87.48, "gamma": 87.18}, "sites": [["N", "2i", 0.1554, 0.1212, 0.2906], ["H", "2i", 0.007, 0.7282, 0.7376], ["H", "2i", 0.0374, 0.0886, 0.116], ["H", "2i", 0.0395, 0.8617, 0.3687], ["H", "2i", 0.0559, 0.1382, 0.7666], ["H", "2i", 0.0733, 0.4116, 0.4134], ["H", "2i", 0.0894, 0.0204, 0.6691], ["H", "2i", 0.1668, 0.9699, 0.1535], ["H", "2i", 0.2724, 0.3208, 0.5607], ["H", "2i", 0.3223, 0.9861, 0.3547], ["H", "2i", 0.4005, 0.1073, 0.5191], ["Al", "2i", 0.1629, 0.6327, 0.0732], ["Al", "2i", 0.3693, 0.6032, 0.6603], ["Al", "2i", 0.4385, 0.1316, 0.908], ["C", "2i", 0.0133, 0.077, 0.7093], ["C", "2i", 0.0784, 0.2429, 0.3127], ["C", "2i", 0.0898, 0.0261, 0.1953], ["C", "2i", 0.1223, 0.3228, 0.4055], ["C", "2i", 0.243, 0.2712, 0.4904], ["C", "2i", 0.272, 0.0723, 0.3689], ["C", "2i", 0.3179, 0.143, 0.4663], ["P", "2i", 0.1874, 0.3889, 0.8946], ["P", "2i", 0.3513, 0.8306, 0.8619], ["P", "2i", 0.383, 0.6397, 0.3214], ["O", "2i", 0.0232, 0.3647, 0.888], ["O", "2i", 0.1985, 0.7814, 0.9291], ["O", "2i", 0.2125, 0.4649, 0.0223], ["O", "2i", 0.232, 0.4906, 0.7503], ["O", "2i", 0.2474, 0.6491, 0.2292], ["O", "2i", 0.269, 0.242, 0.9129], ["O", "2i", 0.326, 0.649, 0.4766], ["O", "2i", 0.3516, 0.9978, 0.813], ["O", "2i", 0.375, 0.7647, 0.723], ["O", "2i", 0.4608, 0.4896, 0.3248], ["O", "2i", 0.464, 0.7652, 0.9739], ["O", "2i", 0.4855, 0.7644, 0.2661], ["F", "2i", 0.3947, 0.9977, 0.0805]]}}, "values": {"formation_energy_eV_per_atom": -1.541, "energy_above_hull_meV_per_atom": 82, "cohesive_energy_eV_per_atom": 5.3, "band_gap_eV": 3.92, "gap_is_direct": true, "least_direct_gap_eV": 3.92, "density_g_per_cm3": 2.13, "volume_Å3_per_atom": 10.41, "magnetic_order": "none", "covalent_groups_of_non_metals_per_formula_unit": {"C7H10N": 1, "PO4": 3}, "dimensions_of_bonding": 3, "is_polar": false, "nearest_neighbours_Å": {"H–C": 1.08, "N–C": 1.35, "P–O": 1.5, "Al–O": 1.72, "Al–F": 1.86}, "neighbours": {"N": "3 C (2 at 1.35 and 1 at 1.48 Å)", "H1, H2, H3, H4, H5, H6, H7, H8, H9 and H10": "1 C at 1.08 to 1.09 Å", "Al1 and Al2": "4 O at 1.72 to 1.75 Å [AlO₄ tetrahedron, angles 106 to 112°]", "Al3": "4 O (1 at 1.83, 1 at 1.85 and 2 at 1.88 Å) and 2 F at 1.86 and 1.89 Å [AlO₄F₂ octahedron, angles 79 to 98°]", "C1": "3 H at 1.09 Å and 1 C at 1.51 Å", "C2 and C6": "1 H at 1.08 Å, 1 N at 1.35 Å and 1 C at 1.38 Å (N–C–C 120 to 121°)", "C3": "2 H at 1.08 and 1.09 Å (109° apart), 1 N at 1.48 Å and 1 C at 1.51 Å (N–C–C 109°)", "C4, C5 and C7": "1 H at 1.08 Å and 2 C at 1.38 to 1.39 Å (C–C–C 119°)", "P1, P2 and P3": "4 O at 1.50 to 1.57 Å", "O1, O2, O3, O4, O5, O6, O7, O8, O9, O10, O11 and O12": "1 P at 1.50 to 1.57 Å and 1 Al at 1.72 to 1.88 Å (P–O–Al 125 to 167°)", "F": "2 Al at 1.86 and 1.89 Å (101° apart)"}, "shortest_distances_of_other_pairs_Å": {"Al–Al": 2.89}, "lowest_mixture_of_other_formulas": [{"formula": "AlPO4", "space_group": "P3_221", "share_of_atoms": 0.365, "formation_energy_eV_per_atom": -2.888, "structure_is_from": "the Materials Project"}, {"formula": "(NH4)3Al2(PO4)3", "space_group": "C2/c", "share_of_atoms": 0.216, "formation_energy_eV_per_atom": -1.709, "structure_is_from": "the Materials Project"}, {"formula": "CH4", "space_group": "I-43m", "share_of_atoms": 0.203, "formation_energy_eV_per_atom": -0.258, "structure_is_from": "the Materials Project"}, {"formula": "C", "share_of_atoms": 0.149}, {"formula": "NH4AlF4", "space_group": "P4_2/mbc", "share_of_atoms": 0.068, "formation_energy_eV_per_atom": -2.181, "structure_is_from": "the Materials Project"}], "energy_above_that_mixture_meV_per_atom": 82}, "measured": ["Measured at 150 K: a = 9.154 Å, b = 9.239 Å, c = 9.345 Å, α = 78.23°, β = 87.48° and γ = 87.18° (Wragg et al., Dalton Transactions, 2011; COD 7015641). The relaxed volume is 0.3% smaller. In the measured cell, the relaxed fractional coordinates put every atom but H within 0.11 Å of its measured place, and every H within 0.27 Å. A measured place of H is often rough, above all where it was found with X-rays, which hardly see H and put it too near the atom that it is bonded to.", "Measured: volume 10.44 Å³/atom (150 K, diffraction)."], "notes_on_the_results": {"notes": ["DFT reaches this structure both by itself and after a learned potential has taken the relaxation's first steps. No distortion of lower symmetry was looked for, except any that an order of spins or orbitals brings, so the crystal may be unstable against one.", "Through their 4 O, Al1 and Al2 each share corners with 4 P. Through its 4 O and 2 F, Al3 shares an edge with 1 Al, and corners with 4 P. Through its 4 O, each P shares corners with 4 Al. That count leaves out N and C.", "The formation energy is relative to N₂ molecules, H₂ molecules, fcc Al, graphite, black P (measured enthalpies usually start from red P or else from white P, which lies higher), O₂ molecules and F₂ molecules.", "The relaxed crystal is itself among the listed phases, and the Materials Project or the COD lists a sample in its space group.", "No moments survive from a start with parallel spins.", "The band gap is direct, at the zone-boundary point k = (0.5, 0.5, 0.5). The valence bands are as high at the zone-boundary point k = (0, 0.5, 0.5), to within 0.01 eV. Here k is in the reciprocal axes of the conventional cell."]}, "run_times": {"relaxation_and_ground_state": ["The learned potential PET-MAD, first guess at the structure, which DFT may not use (74 atoms): 30 s on 4 vCPUs (Intel Xeon).", "r²SCAN+rVV10 single point, 2 runs (74 atoms, 18 k-points, spin-polarised): 19 to 24 s each on 16 vCPUs (AMD EPYC).", "r²SCAN+rVV10 relaxation, 4 runs (74 atoms): from 18 s (12 k-points, 4 steps) to 45 s (18 k-points, 11 steps) on 16 vCPUs (AMD EPYC), summing to 2.0 min.", "r²SCAN+rVV10 single point with band energies, 2 runs (74 atoms, 18 k-points): 32 s (bands at 53 k-points) and 44 s (bands at 69 k-points) on 16 vCPUs (AMD EPYC).", "Together these used 66 vCPU-minutes."]}}